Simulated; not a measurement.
{"formula": "IrSb3", "space_group": "Im-3", "property": "the gap and the moments in HISS, a hybrid with two range separations", "method": {"name": "a middle-range hybrid, starting from the crystal as relaxed in r²SCAN", "program": "dft", "run_in": "HISS", "in_general": "HISS has exact exchange only at middle range (Lucero et al., 2012). Spin–orbit coupling and zero-point motion are left out. Allowing for those, in our tests it usually beat HSE06 in main-group semiconductors above 1.5 eV (tetrahedral ones mostly within 0.3), copper and silver halides, and wide-gap ionic crystals, though there it stays too narrow. Narrower gaps were too wide, and transition-metal oxides' by up to 3 eV. The DFT code gives the levels and the moments, and our own scripts find the band edges among them.", "caveats": ["The authors of HISS fitted its three parameters partly to the band gaps of a small set of solids, and this crystal may have been among them."]}, "notes": ["The DFT code calculated the crystal as relaxed in r²SCAN, with no atom moved, in HISS, which has exact exchange only at middle range, on PBE: at most 36%, where two electrons are 0.8 Å apart, and none where they meet or are far apart."], "structure": {"cell": {"a": 9.327}, "sites": [["Ir", "8c", 0.25, 0.25, 0.25], ["Sb", "24g", 0, 0.1534, 0.3397]], "relaxed_in": "r²SCAN", "starting_structure": "a measured one from the Crystallography Open Database"}, "values": {"band_gap_by_HISS_in_eV": 0.98, "excess_of_the_least_direct_gap_over_the_band_gap_by_HISS_in_eV": 0}, "notes_on_the_results": {"notes": ["Band gap (HISS): 0.98 eV, direct, at Γ. The conduction bands are as low at P, to within 0.01 eV. r²SCAN's own gap is 0.36 eV, and direct."]}, "run_times": {"this_calculation": ["HISS single point with band energies (16 atoms, 32 k-points, bands at 1 k-point): 87 s on 16 vCPUs (AMD EPYC)."]}}